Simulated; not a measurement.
{"formula": "CaLaCuSn", "space_group": "F-43m", "property": "plasma frequency and Fermi velocity", "method": {"name": "r²SCAN", "program": "The DFT code and BoltzTraP2 26.3.1", "known_error": "In our tests on 28 metals, its plasma frequencies missed the measured ones by 13% in the median and were mostly too high, most of all in the magnets Fe and FeSn, at 1.7 and 2.6 times the measured."}, "notes": ["BoltzTraP2 interpolated the bands from 165 irreducible k-points. The sums over the Fermi surface are at 300 K, without spin–orbit coupling. The plasma frequency is Drude's, unscreened. All electrons are taken to have one mean free path λ, which isn't calculated. Correlations that make electrons heavier are left out."], "values": {"plasma_frequency_eV": 2.79, "rms_fermi_velocity_1e5_m_per_s": 4.97, "resistivity_times_mean_free_path_1e-16_ohm_m2": 34.3}, "structure": {"cell": {"a": 7.556}, "sites": [["Ca", "4a", 0, 0, 0], ["La", "4b", 0.5, 0.5, 0.5], ["Cu", "4c", 0.25, 0.25, 0.25], ["Sn", "4d", 0.75, 0.75, 0.75]], "relaxed_in": "r²SCAN", "starting_structure": "a calculated one from the Alexandria database"}, "ground_state": {"method": "r²SCAN", "program": "dft", "energy_above_hull_meV_per_atom": 132, "magnetic_order": "none"}, "notes_on_the_results": {"notes": ["On their own k-mesh, these sums have 0.32 states per eV and atom at the Fermi level."]}, "run_times": {"this_property": ["r²SCAN single point with band energies, 5 runs (4 atoms, 432 k-points): from 16 s (bands at 35 k-points) to 42 s (bands at 320 k-points) on 4 vCPUs (Intel Xeon), summing to 2.4 min.", "BoltzTraP2, band interpolation and Boltzmann transport, 3 runs (4 atoms, 3 bands): from 5 s (165 irreducible k-points) to 9 s (35 irreducible k-points) on 4 vCPUs (AMD EPYC), summing to 21 s.", "Together these used 11 vCPU-minutes."]}}